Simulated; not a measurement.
{"formula": "Ag2Mo2O7", "space_group": "P-1", "property": "quasiparticle band gap", "method": {"name": "G₀W₀ from r²SCAN with the DFT code's correction for the incomplete basis, without phonons or spin–orbit coupling, but for the values that name the coupling", "program": "The DFT code, with the basis correction from", "known_error": "In our tests on 29 compounds of Ag, G₀W₀ from r²SCAN with the basis correction and the self-energy's diagonal alone missed 16 measured band gaps by 0.2 eV on average (by 7% in the median) and by 0.4 at worst, and was too wide in 4 and too narrow in 12. It lay from 0.27 eV below to 0.70 eV above the 13 measured optical gaps, which excitons can lower, and differed from them by 9% in the median. Spin–orbit coupling was included in those tests."}, "notes": ["For the gap with spin–orbit coupling, each band edge is moved as the coupling moves it in r²SCAN.", "Excitons absorb light below this gap: by some tens of meV in a covalent semiconductor, by up to several tenths of an eV in an oxide, and by 1 to 4 eV where molecular ions or separate groups, such as NO₂⁻ or VO₄³⁻, hold them.", "Coordinates of k are in the reciprocal axes of the conventional cell."], "values": {"band_gap_eV": 3.43, "gap_type": "indirect, but nearly direct", "valence_top_at": "zone-boundary point k = (0.5, 0, −0.5)", "conduction_bottom_at": "near k = (−0.43, 0.28, 0.46)", "least_direct_gap_eV": 3.48, "least_direct_gap_at": "zone-boundary point k = (0.5, 0, −0.5)", "numerical_error_eV": 0.25, "quasiparticle_weight_at_valence_top": 0.73, "quasiparticle_weight_at_conduction_bottom": 0.76, "gap_between_the_same_states_in_r²SCAN_eV": 2.03, "gap_between_the_same_states_with_bare_exchange_eV": null, "band_gap_with_spin_orbit_eV": 3.39, "least_direct_gap_with_spin_orbit_eV": 3.44}, "measured": ["Measured: band gap 2.63 eV (diffuse reflectance).", "Measured: smallest direct gap 2.71 eV (diffuse reflectance)."], "structure": {"cell": {"a": 6.07, "b": 7.523, "c": 7.672, "alpha": 111.51, "beta": 92.5, "gamma": 113.14}, "sites": [["Ag", "2i", 0.2061, 0.2135, 0.2255], ["Ag", "2i", 0.2266, 0.7286, 0.5428], ["Mo", "2i", 0.2408, 0.7295, 0.0433], ["Mo", "2i", 0.3293, 0.3247, 0.7472], ["O", "2i", 0.075, 0.3789, 0.8928], ["O", "2i", 0.1388, 0.7502, 0.8383], ["O", "2i", 0.1669, 0.0537, 0.6667], ["O", "2i", 0.2501, 0.3902, 0.5647], ["O", "2i", 0.3571, 0.6409, 0.2682], ["O", "2i", 0.374, 0.9904, 0.2174], ["O", "2i", 0.4955, 0.3347, 0.0329]], "relaxed_in": "r²SCAN", "starting_structure": "a measured one from the Crystallography Open Database"}, "ground_state": {"method": "r²SCAN", "program": "dft", "energy_above_hull_meV_per_atom": 0, "band_gap_eV": 2.03, "magnetic_order": "none"}, "notes_on_the_results": {"notes": ["Other k-points, in another valley or along a flat band, lie so near an edge in energy that whether the gap is direct is too close to tell. Taken at face value, the valence band is 0.04 eV lower at a point near k = (0.43, −0.67, 0.27) than at the zone-boundary point k = (0.5, 0, −0.5), and the conduction band is 0.05 eV higher at the zone-boundary point k = (0.5, 0, −0.5) than at a point near k = (−0.43, 0.28, 0.46).", "On 27 k-points, with the screening and the empty bands cut off at 100 eV, G₀W₀'s gap is an unconverged 3.18 eV between the final edge states. Extrapolating the mesh, from 12 and 27 points, changes that by 0.00 eV. The DFT code's own correction for the incomplete basis, taken from two further runs on that finer mesh, one without it and one with it and with the program's own choice of bands and screening cutoff, changes it by +0.25 eV. An edge lies between the mesh's points, where the correction is interpolated. The numerical error is about ±0.25 eV, mostly from the basis. The basis's share of that error isn't measured for this crystal, but is taken as 40% of the correction, and at least 0.25 eV.", "An edge lies at a k-point that only the coarser mesh has, so the gap with bare exchange isn't given.", "The compact d levels of Ag converge very slowly with the basis in GW, so where they form a band edge, the gap rests on the DFT code's correction for that basis, and may be off by a few tenths of an eV.", "As is usual, this G₀W₀ takes only the self-energy's diagonal, and linearises the quasiparticle equation. The weights Z are from the runs without the basis correction.", "The DFT code gives the quasiparticle levels and their correction for the basis, and our own scripts extrapolate them in k-points and interpolate them onto a denser mesh of k-points."]}, "run_times": {"this_property": ["G₀W₀@r²SCAN quasiparticle energies with their ground state (22 atoms, 12 k-points, 772 bands, 100 eV screening cutoff): 21 s on 16 vCPUs (AMD EPYC).", "G₀W₀@r²SCAN quasiparticle energies with their ground state (22 atoms, 3×3×3 k-mesh, 772 bands, 100 eV screening cutoff): 21 s on 60 vCPUs (AMD EPYC).", "r²SCAN single point with band energies, 2 runs (22 atoms, 36 k-points): 13 s (bands at 2 k-points) and 18 s (bands at 16 k-points) on 4 vCPUs.", "G₀W₀@r²SCAN quasiparticle energies without the basis correction, with their ground state (22 atoms, 3×3×3 k-mesh, 772 bands, 100 eV screening cutoff): 13 min on 4 vCPUs (Intel Xeon).", "G₀W₀@r²SCAN quasiparticle energies with the basis correction, with their ground state (22 atoms, 3×3×3 k-mesh, 540 bands, 100 eV screening cutoff): 14 min on 4 vCPUs (Intel Xeon).", "r²SCAN+SOC single point with band energies (22 atoms, 36 k-points, with a search for the band edges over many further k-points): 59 s on 16 vCPUs (Intel Xeon).", "Together these used 2.5 vCPU-hours."]}}